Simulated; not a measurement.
{"formula": "CdFeCr4S8", "space_group": "F-43m", "property": "refractive index and optical absorption", "method": {"name": "r²SCAN by independent particles, moved to HSE06's gap, without excitons, local fields, phonons or spin–orbit coupling", "program": "dft", "known_error": "We have no test on magnets, and in our tests on 54 other crystals with direct gaps over 1.2 eV, it missed the refractive index measured below the gap by 3% on average."}, "notes": ["HSE06 can open a false gap in a magnetic chalcogenide, pnictide or intermetallic compound of V, Cr, Fe, Co or Ni that is really a metal, or make a real gap far too wide: in one of our tests three times the measured one.", "The onsets share the error of HSE06's gap. In our tests on 44 magnetic insulators of 3d metals, HSE06 missed the measured gap, mostly an edge of absorption, by 0.7 eV on average, and was usually too wide.", "The remaining notes are on the crystal's structure and ground state.", "r²SCAN's large moments can open a gap in a chalcogenide or pnictide of Fe, Co or Ni that is really a metal, as FeSe is, though a real gap may also be over twice as wide.", "r²SCAN can choose the wrong magnetic order, or give one to a crystal that really has none."], "caution": "Some of these results are doubtful; see the notes after them.", "values": {"refractive_index_at_long_wavelengths": 2.74, "electronic_permittivity": 7.52, "refractive_index_at_589_nm": 3.36, "abbe_number": null, "onset_of_direct_absorption_at_1_per_μm_eV": 2.06, "onset_above_band_gap_eV": 0.24, "onset_of_direct_absorption_at_10_per_μm_eV": 2.21, "direct_absorption_at_589_nm_per_μm": 3.6, "efficiency_of_an_ideal_solar_cell_0.5_μm_thick_by_direct_absorption_percent": 18.1}, "structure": {"cell": {"a": 10.134}, "sites": [["Cd", "4a", 0, 0, 0], ["Fe", "4c", 0.25, 0.25, 0.25], ["Cr", "16e", 0.6243, 0.6243, 0.6243], ["S", "16e", 0.384, 0.384, 0.384], ["S", "16e", 0.8598, 0.8598, 0.8598]], "relaxed_in": "r²SCAN", "starting_structure": "a calculated one from the Materials Project"}, "ground_state": {"method": "r²SCAN", "program": "dft", "energy_above_hull_meV_per_atom": 4, "magnetic_order": "ferrimagnetic"}, "notes_on_the_results": {"notes": ["Every transition is moved up by 1.57 eV, which makes the least direct gap 2.06 eV, as in HSE06. The band gap in HSE06 is 1.82 eV, and without phonons nothing is absorbed between the two.", "The transition across r²SCAN's least direct gap, at X, is weak: its Kane energy 2|p|²/m is 0.23 eV, as a mean over polarisations. The first transition at that point whose mean Kane energy is 1 eV or more lies 2.55 eV higher.", "Some polarisation reaches 1 per μm at 2.06 eV, and at 2.20 eV all of them do, a spread of 0.14 eV.", "Up to 9 eV, the mean ε₂, smoothed by 0.1 eV, has peaks of 4.0 at 2.4 eV, 4.4 at 3.2 eV, 9.8 at 5.9 eV and 8.1 at 7.1 eV.", "Light of 589 nm lies above the direct gap, so the index there is the real part of a complex one, which we haven't tested and which can change fast with the wavelength. The mean index doesn't rise from 656 nm to 486, where it is 3.06 and 2.63, so it has no Abbe number.", "Sunlight (AM1.5G) offers 19.2 mA/cm² above the band gap of 1.82 eV, of which a film 500 nm thick on a mirror, with no reflection at its front, absorbs 13.0 by direct transitions. With only the radiative loss of a perfect absorber with that gap, a film's efficiency would be 18.1%. That is as uncertain as the absorption near the edge.", "The shift exceeds the gap that it corrects, so the strength of the absorption near the edge is uncertain. Where that absorption is strong, the index is uncertain too, even at long wavelengths. In a magnet one shift for all transitions is crude, and those within an ion's own shell, which colour many such crystals, are missing. Its magnetic order, with its orbitals, has less symmetry than the given structure, and so adds to any difference between polarisations. Domains, or warmth, would average that part out.", "The order of its spins splits polarisations that the given structure makes alike, so the spread of the onsets is unsure, and the birefringence may owe something to that order."]}, "run_times": {"this_property": ["HSE06 single point with band energies (14 atoms, 3×3×3 k-mesh, bands at 9 k-points, spin-polarised): 64 s on 16 vCPUs (Intel Xeon).", "r²SCAN single point with independent-particle optics (14 atoms, 144 k-points, 72-point k-mesh for the optics, 151 bands, k·p interpolation between the k-points, spin-polarised): 4.4 min on 4 vCPUs (Intel Xeon).", "r²SCAN single point with independent-particle optics (14 atoms, 144 k-points, 1 k-point for the optics, 43 empty bands, spin-polarised): 3.8 min on 4 vCPUs (Intel Xeon).", "Together these used 50 vCPU-minutes."]}}